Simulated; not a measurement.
{"material": "amorphous AlN", "defect": "interstitial F", "method": "These results are calculated by density functional theory, in the hybrid HSE06 unless a key names another functional. The film is modelled by 6 periodic cells, with no surface, which were chosen from 12 for a low energy and a wide gap. First the learned potential PET-MAD-S 1.6 quenched them from the melt at about 100 K/ps, with springs to keep hot anions from pairing. r²SCAN then aged each by keeping whichever of over 100 local disturbances lowered it, and r²SCAN+rVV10 relaxed it to zero stress. Plain r²SCAN then relaxed its atoms once more. Each site is a random hollow of a cell. The film only relaxes about the defect, and isn't melted or annealed with it, so an impurity that was there during growth may be bonded otherwise. The search can move the defect by a bond or more, and to another place at each charge. Our plane-wave PAW DFT code relaxed each charge at fixed volume and spin, first in r²SCAN (500 eV) from distorted starts and from the neighbouring charges' structures, and then in HSE06 (450 eV) from the best of those, at the k-point (¼, ¼, ¼), with Γ too for the band edges. Spin–orbit coupling and zero-point motion are left out. Charged cells have Kumagai and Oba's correction, and vertical levels that of Gake et al., both in our own code, with the film's dielectric constants from perturbation theory in r²SCAN, at Γ in one to three of its cells.", "known_error": "In our tests, mostly on vacancies, H and main-group guests in oxides and nitrides, a site's thermodynamic level in HSE06 moved by 0.05 eV in VASP at the same structures (root mean square), by 0.2 in a cell four times as large, and by 0.2 with 60% more starts, which moved a mean of six sites by 0.1. Most hardly moved, and a few by 1 eV or more. Those starts moved HSE06's vertical levels by 0.4 eV, and formation energies in both HSE06 and r²SCAN by 0.2, apart from two sites in Si₃N₄. Where we compared them, HSE06's gaps of such cells lay from about 1.5 eV under measured ones (SiO₂ and AlN) to about 1 over (Nb₂O₅), so whether a level near an edge is in a real film's gap isn't settled.", "check_against_measurements": "We found no measured level of an identified defect in an amorphous nitride. In HSE06, eleven vertical levels in amorphous oxides were 0.9 eV from measured absorption, photoemission and detrapping energies (root mean square), which misses our bar of 0.6, though an absorption also has the attraction that these leave out. The error in a change was 1.2 eV, against 2.1 for predicting none. HSE06's thermodynamic levels in two silicate glasses failed against redox potentials in melts: under 80% of pairs were in order, and changes were worse than predicting none. A melt compensates each charge and these cells don't, and the errors follow the defect's charge, by about 1 eV for each unit.", "definitions": "A level is the Fermi level at which two relaxed charges are equal in energy, whatever barrier lies between them. A vertical level keeps the atoms of its first charge, and has no attraction between electron and hole. Each method's edges are its own highest filled and lowest empty levels of the same cell with nothing added. They can be tail states, and they and the film's own traps can lie on the miscoordinated atoms that a fast quench leaves. U is the level at which a charge gains an electron less that at which it loses one. It is given only at sites where every carrier is on or beside the defect, so its mean needn't be the difference of the mean levels. A carrier counts as spread if under about half of it lies in a sphere of 15 atoms' volume. So small a cell can't hold a shallow, hydrogen-like state. A state with no unpaired electron is spin-restricted. Each method has its own state of each charge, which is the lowest that it found, except that one with a spread carrier has to be 0.7 eV lower to count, and one with a carrier trapped elsewhere 0.5 eV. Charges that weren't tried can be lower, as the film itself can trap further carriers. A bond is any contact within 0.45 Å of the covalent radii's sum that no third atom bridges at over 80°. Formation energies have the Fermi level at the method's own valence edge, and exchange atoms with F₂ molecules. They leave out what the glass itself gained, where undoing the defect shows a gain.", "charges_tried": ["0", "−1"], "sites": 6, "levels": [{"charges": "0/−1", "above_valence_edge_in_hse06_ev": {"mean": 0.81, "standard_deviation": 0.18, "sites": 6}, "below_conduction_edge_in_hse06_ev": {"mean": 2.71, "standard_deviation": 0.12, "sites": 6}, "above_valence_edge_by_site_in_hse06_ev": [1.01, 0.88, 0.81, 0.83, 0.46, 0.85], "above_valence_edge_where_all_carriers_are_on_or_beside_the_defect_in_hse06_ev": {"mean": 0.77, "standard_deviation": 0.28, "sites": 3}, "above_valence_edge_in_r2scan_ev": {"mean": 0.3, "standard_deviation": 0.18, "sites": 6}, "notes_on_hse06": ["At 3 of the 6 sites the spin changes on the atoms beside the F, and hardly on the F itself.", "At 3 of the 6 sites a carrier lies mainly on the film's atoms beyond the defect's first neighbours at charge 0, in a trap that the film has anyway or that the defect made."]}], "vertical_levels": [{"from_charge": "0", "to_charge": "−1", "above_valence_edge_in_hse06_ev": {"mean": 2.2, "standard_deviation": 0.17, "sites": 3}, "below_conduction_edge_in_hse06_ev": {"mean": 1.37, "standard_deviation": 0.33, "sites": 3}, "above_valence_edge_by_site_in_hse06_ev": [2.0, null, null, 2.28, 2.32, null], "notes_on_hse06": ["At 3 of the 6 sites there is no value, as a carrier lay away from the defect, the orbital nearest the gap wasn't the defect's, the changed state wasn't found on it, or a calculation failed. The mean leaves such sites out."]}], "states_in_hse06": [{"charge": "0", "sites_by_where_its_carriers_lie": {"on or beside the defect": 3, "some trapped elsewhere in the film": 3}, "sites_where_it_is_the_lowest_of_the_charges_tried_somewhere_in_the_gap": 6, "sites_by_unpaired_electrons": {"1": 6}, "sites_by_element_with_most_spin": {"N": 6}, "the_guests_spin_and_bonds_are_of": "the 3 of these sites with no carrier elsewhere", "spin_on_the_added_F_where_the_state_has_unpaired_electrons": {"mean": 0.03, "standard_deviation": 0.02, "sites": 3}, "bonds_of_the_added_F": {"Al": {"mean_number": 2.3, "mean_length_angstrom": 1.93}}, "formation_energy_in_hse06_ev": {"mean": -2.68, "standard_deviation": 0.52, "sites": 6}, "formation_energy_in_r2scan_ev": {"mean": -2.99, "standard_deviation": 0.52, "sites": 6}}, {"charge": "−1", "sites_where_it_is_the_lowest_of_the_charges_tried_somewhere_in_the_gap": 6, "sites_by_unpaired_electrons": {"0": 6}, "bonds_of_the_added_F": {"Al": {"mean_number": 2.2, "mean_length_angstrom": 1.91}}, "formation_energy_in_hse06_ev": {"mean": -1.87, "standard_deviation": 0.55, "sites": 6}, "formation_energy_in_r2scan_ev": {"mean": -2.69, "standard_deviation": 0.55, "sites": 6}}], "film": {"cells": 6, "atoms_in_a_cell": {"Al": 54, "N": 54}, "atoms_of_all_its_cells_by_number_of_bonds_in_r2scan": {"Al": {"3": 6, "4": 301, "5": 17}, "N": {"3": 14, "4": 291, "5": 19}}, "density_in_r2scan_rvv10_g_per_cm3": 3.12, "static_dielectric_constant_in_r2scan": 9.81, "electronic_dielectric_constant_in_r2scan": 4.37, "gap_in_hse06_ev": 3.52, "gap_in_r2scan_ev": 2.77, "cells_found_to_trap_one_hole_stably_with_nothing_added_in_hse06": "6 of 6", "level_of_that_hole_above_valence_edge_in_hse06_ev": {"mean": 0.6, "standard_deviation": 0.09, "sites": 6}, "cells_found_to_trap_one_electron_stably_with_nothing_added_in_hse06": "5 of 6", "level_of_that_electron_above_valence_edge_in_hse06_ev": {"mean": 3.32, "standard_deviation": 0.23, "sites": 6}}, "run_times": ["a batch of r²SCAN relaxations in our DFT code, 56 runs (108 to 109 atoms): 9 to 1,931 s each on 16 vCPUs (AMD EPYC).", "a batch of r²SCAN single points in our DFT code, 6 runs (108 atoms): 7 to 10 s each on 16 vCPUs (AMD EPYC).", "a batch of HSE06 relaxations in our DFT code, 25 runs (2 to 109 atoms): 12 to 342 s each on 16 vCPUs (AMD EPYC).", "a batch of HSE06 single points in our DFT code, 9 runs (108 to 109 atoms): 16 to 71 s each on 16 vCPUs (AMD EPYC)."]}